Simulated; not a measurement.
{"formula": "Ca5PbS6", "space_group": "C2/m", "property": "effective masses", "method": {"name": "r²SCAN without spin–orbit coupling or phonons, as the bare bands' conductivity masses, averaged over each edge's carriers at 300 K", "program": "The DFT code and BoltzTraP2 26.3.1", "known_error": "In our tests against HSE06 with spin–orbit coupling, r²SCAN's mean masses were 8% off for the electrons of 12 semiconductors and 13% off for the holes of nine, which were mostly too light."}, "notes": ["A carrier's mass is the harmonic mean over directions.", "The distance to the next band is the least at one k-point, among the states within 0.1 eV of the edge.", "Spin–orbit coupling on its heavy atoms can change the masses markedly.", "Coordinates of k are in the reciprocal axes of the conventional cell.", "The remaining notes are on the crystal's structure and ground state.", "The gap in r²SCAN is typically 20 to 30% too narrow, by our tests."], "structure": {"cell": {"a": 7.047, "b": 12.205, "c": 7.042, "beta": 109.5}, "sites": [["Ca", "2a", 0, 0, 0], ["Ca", "4g", 0, 0.3353, 0], ["Ca", "4h", 0, 0.1673, 0.5], ["Pb", "2d", 0, 0.5, 0.5], ["S", "4i", 0.2429, 0, 0.7557], ["S", "8j", 0.2437, 0.1712, 0.2453]], "relaxed_in": "r²SCAN", "starting_structure": "a calculated one from the Alexandria database"}, "values": {"electron_mass_mₑ": 0.49, "electron_masses_by_direction_mₑ": {"along [101]": 0.44, "along b": 0.46, "along [10−1]": 0.58}, "electron_density_of_states_mass_mₑ": 0.93, "effective_density_of_conduction_states_at_300_K_per_cm3": 2.2e+19, "conduction_bottom_at": "zone-boundary point k = (0, 1, 0)", "distance_to_the_next_conduction_band_eV": 0.61, "hole_mass_mₑ": 2.9, "hole_masses_by_direction_mₑ": {"at 12° from [101]": 1.8, "along b": 3.2, "at 12° from [10−1]": 6.1}, "hole_density_of_states_mass_mₑ": 5.3, "effective_density_of_valence_states_at_300_K_per_cm3": 3e+20, "valence_top_at": "near k = (0.17, 0, 0.33)", "distance_to_the_next_valence_band_eV": 0.39}, "ground_state": {"method": "r²SCAN", "program": "dft", "energy_above_hull_meV_per_atom": 13, "magnetic_order": "none"}, "run_times": {"this_property": ["r²SCAN single point with band energies, 6 runs (12 atoms, 36 k-points): from 8 s (bands at 64 k-points) to 36 s (bands at 320 k-points) on 16 vCPUs, summing to 1.8 min.", "r²SCAN single point with band energies (12 atoms, 36 k-points, bands at 1 k-point): 10 s on 4 vCPUs (Intel Xeon).", "BoltzTraP2, band interpolation and Boltzmann transport (12 atoms, 6 bands, 702 irreducible k-points): 28 s on 4 vCPUs (Intel Xeon).", "Together these used 31 vCPU-minutes."]}}